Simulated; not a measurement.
{"formula": "NaRuMo2O8", "space_group": "C2/m", "property": "magnetic ground state among collinear orders", "method": {"name": "r²SCAN+U (U = 2.7 eV on Mo)", "program": "dft", "known_error": "On oxides and halides with a U in our tests, it told rightly whether a magnet has a net moment or is an antiferromagnet in 158 of 184, missed measured ordered moments by 0.3 μB on average, and gave an order to 10 of 11 that really have none. Its competing phases and elements may have used any of our builds. Put on one zero, their energies agreed within 0.13 meV per atom in nine of ten, but about one magnetic run in fifty ended in another state."}, "notes": ["The moments are spins alone, and a site's is that within a sphere whose radius is about 0.4 of its atom's shortest bond. That holds only a third to three quarters of a 4d or 5d ion's spin.", "A label such as O3 counts that element's sites, in the structure's order."], "caution": "Some of these results are doubtful; see the notes after them.", "structure": {"cell": {"a": 9.001, "b": 5.767, "c": 6.752, "beta": 91.94}, "sites": [["Na", "2a", 0, 0, 0], ["Ru", "2c", 0, 0, 0.5], ["Mo", "4i", 0.3524, 0, 0.2667], ["O", "4i", 0.2184, 0, 0.4499], ["O", "4i", 0.267, 0, 0.0362], ["O", "8j", 0.0302, 0.2433, 0.7099]], "relaxed_in": "r²SCAN+U (U = 2.7 eV on Mo)", "starting_structure": "a calculated one from the Open Quantum Materials Database"}, "values": {"magnetic_order": "ferromagnetic", "kind_of_order_is_decided_in_this_method": false, "net_moment_μB_per_formula_unit": 1.0, "magnetisation_T": 0.067, "site_moments_μB": {"Ru": 0.63, "O3": 0.03}, "list_of_orders_from_another_structure_or_filling": [{"order": "spins opposed in all of the Ru–Ru pairs at 5.35 Å and all at 6.75 Å", "energy_meV_per_magnetic_atom": -0.3}, {"order": "spins opposed in all of the Ru–Ru pairs at 5.35 Å and none at 6.75 Å", "energy_meV_per_magnetic_atom": -0.1}, {"order": "spins opposed in none of the Ru–Ru pairs at 5.35 Å and all at 6.75 Å", "energy_meV_per_magnetic_atom": -0.1}, {"order": "parallel spins", "energy_meV_per_magnetic_atom": 0}]}, "ground_state": {"method": "r²SCAN+U", "program": "dft", "energy_above_hull_meV_per_atom": 59}, "notes_on_the_results": {"notes": ["By their coarse meshes of k-points, the list's energies can be several meV off.", "The runs in the list of orders had another structure, spin state or filling of the orbitals than the ground state, so their energies don't measure the coupling of its spins.", "The crystal's relaxation moved far from the starting structure.", "The crystal's relaxation began in space group P-3m1 with 12 atoms in the primitive cell, and didn't keep that symmetry.", "The magnetic order is undecided, since the lowest states are too close to rank with confidence. One of them has opposed spins and no net moment, and the values are for another.", "No state is clearly lower than this one, of those found from 28 collinear starts. The list's distances and energies, per Ru, are from rougher runs with fewer k-points, on one structure close to the final one. With the two compared states relaxed and with the full k-points, the best other state lies 0.2 meV per Ru lower. That is so slight that parallel spins are shown by convention. In the rougher runs, an opposed order at −0.3 meV per Ru has a gap in r²SCAN+U that is 0.09 eV wider than parallel spins'. The list leaves out further states, from +6.6 up.", "The starting structure's symmetry leaves electrons in a partly filled degenerate level, so strains that split it were tried too, and led to this state.", "Parallel spins gain 228 meV per Ru on leaving the crystal's symmetry, under which the electrons share a degenerate level's orbitals equally. That comes from filling some of those orbitals rather than others, together with the distortion, and mostly from the filling if the atoms hardly move.", "The crystal has moments on Ru, which has no U, and in our tests on such compounds the gap in r²SCAN+U was typically a third of HSE06's.", "The ground state leaves out spin–orbit coupling, which is strong on Ru, and can change or remove the moments, and with them the order and any gap."]}}